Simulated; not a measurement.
{"material": "amorphous Si₂₉Se₄₀Te₃₁", "family": "selector and phase-change alloys", "design": {"base": "Te", "second": "Se", "second_percent": 40, "third": "Si", "third_percent": 29, "fourth": null, "fourth_percent": 0}, "nominal_atomic_percent": {"Se": 40.0, "Si": 29.0, "Te": 31.0}, "method": "One cell of this glass, which learned potentials quenched from the melt and DFT then relaxed. One cell's values scatter about the glass's. The melts were cooled under a load, which was chosen to bring six trial glasses near their measured densities. So fast a quench leaves more disorder than a real glass has, and the composition may really crystallise or unmix. VASP then calculated the cells in r²SCAN+rVV10 at one k-point, without spin. A cell counts as relaxed if no force is over 0.15 eV/Å. A learned potential proposes how the ions follow a strain or a field, and directions in which it slides are pinned. That can leave one cell's modulus a fifth too high. The moduli are Voigt's averages, an upper bound. Neighbours are counted within 0.4 Å of the sum of their covalent radii but not across four-membered rings, and their means are over the atoms. The mean bond length averages each kind of bond's median. The formation energy is from the elements' crystals and molecules, whose runs had their own cutoff and k-meshes, with no correction. The electrons' responses are plain r²SCAN's. The spectrum is of independent electrons on a finer mesh, with the empty bands raised by HSE06's shift. Tauc's line is fitted where α is 100,000 to 400,000 per cm. The index is at 1550 nm, from that spectrum alone. The index leaves out the defects' absorption, below the Tauc gap or under 0.25 eV in r²SCAN. A nearly gapless cell's index can be a fifth from the others'.", "check_against_measurements": {"summary": "Against measurements on chalcogenide films and glasses, this method's mean error, and its root-mean-square error in a change, were: density 3% low and 4% (32 cases, and 1 with no value); Young's modulus 14% low and 20% (32 cases); index 7% high and 11% (18 cases); dielectric constant κ 4% high and 24% (8 cases, and 2 with no value); Tauc gap 22% low and 29% (27 cases). Over amorphous materials of all sorts, they were 1% high and 2% for 50 bond lengths, and 1% high and 13% for 53 coordination numbers. Between like materials the Tauc gap did no better than predicting no change. There were too few cases to judge dielectric constant κ. No formation energy or thermal conductivity was compared.", "properties": {"density": {"bar": "met", "least_change_taken_as_resolved": "10%"}, "Young's modulus": {"bar": "missed, with an error in a change of 20%, against a bar of 13% and 44% for predicting no change", "least_change_taken_as_resolved": "22%"}, "refractive index": {"bar": "missed, with an error in a change of 11%, against a bar of 3.5% and 22% for predicting no change", "least_change_taken_as_resolved": "13%"}, "mean bond length": {"bar": "missed, with an error in a change of 2.7% among films, against a bar of 2% and 22% for predicting no change", "least_change_taken_as_resolved": "4%"}, "mean coordination number": {"bar": "missed, with an error in a change of 13% (15% among films), against a bar of 10% and 69% for predicting no change", "least_change_taken_as_resolved": "17%"}}, "failed": {"Tauc gap, between like materials": "an error in a change of 29%, against a bar of 9% and 24% for predicting no change"}}, "atoms_in_the_cell": {"Se": 40, "Si": 29, "Te": 31}, "density_g_per_cm3": 3.911, "youngs_modulus_gpa": 14.533, "mean_coordination": 2.6, "mean_bond_length_angstrom": 2.409, "formation_energy_ev_per_atom": -0.222, "static_dielectric_constant": 8.592, "refractive_index": 2.477, "tauc_gap_ev": 1.641, "bulk_modulus_gpa": 10.714, "shear_modulus_gpa": 5.704, "electronic_dielectric_constant": 6.224, "hse06_gap_between_levels_at_gamma_ev": 0.874, "failures": [], "structure_from_the_learned_potential": {"cubic_cell_side_angstrom": 14.956, "positions_angstrom": {"Se": [[7.541, 2.317, 0.767], [9.958, 11.949, 5.757], [9.003, 7.656, 4.227], [10.47, 10.507, 2.194], [13.675, 0.939, 12.941], [1.967, 0.118, 13.867], [7.931, 4.071, 4.339], [4.665, 8.704, 8.394], [9.371, 5.271, 1.358], [9.528, 8.647, 7.67], [11.464, 4.772, 4.594], [12.416, 9.08, 5.167], [3.891, 12.482, 12.495], [4.212, 11.233, 1.223], [1.742, 6.327, 7.626], [2.846, 4.138, 4.447], [6.939, 10.834, 3.625], [5.568, 14.461, 0.043], [3.573, 7.754, 4.995], [12.303, 1.735, 6.982], [3.745, 2.802, 0.025], [12.096, 6.986, 9.627], [0.508, 14.597, 6.455], [12.062, 12.842, 13.138], [6.368, 1.078, 8.619], [3.847, 5.746, 10.527], [14.852, 5.43, 11.591], [5.212, 5.061, 7.075], [4.628, 1.251, 11.686], [8.702, 13.007, 9.321], [12.096, 14.381, 9.725], [12.742, 4.143, 14.495], [14.781, 3.51, 6.619], [12.128, 7.527, 1.943], [14.791, 6.267, 4.384], [5.482, 5.159, 2.105], [12.25, 10.732, 8.4], [3.565, 6.318, 13.977], [12.995, 7.815, 13.352], [3.221, 1.764, 7.265]], "Si": [[7.516, 4.172, 2.092], [9.556, 5.513, 3.626], [0.966, 1.668, 7.416], [5.233, 6.515, 8.868], [10.928, 8.677, 3.489], [7.792, 14.438, 7.815], [0.572, 4.09, 4.514], [12.92, 14.431, 14.588], [4.092, 14.625, 13.251], [13.72, 7.396, 11.218], [14.099, 5.847, 13.707], [13.302, 14.048, 11.653], [9.439, 2.622, 9.583], [13.884, 4.459, 1.499], [6.411, 10.54, 1.382], [4.958, 4.75, 14.856], [10.971, 10.073, 6.621], [12.927, 5.767, 3.161], [11.042, 9.008, 9.355], [1.661, 13.0, 12.894], [12.833, 1.526, 9.217], [7.434, 9.177, 13.699], [3.286, 5.75, 6.029], [2.822, 8.289, 7.086], [5.384, 1.562, 1.026], [6.52, 0.37, 10.788], [9.105, 11.612, 3.634], [2.787, 14.753, 6.156], [5.104, 6.513, 12.278]], "Te": [[0.167, 9.313, 10.456], [3.046, 8.96, 1.492], [0.293, 1.944, 9.799], [14.763, 2.452, 2.744], [0.471, 13.076, 10.697], [7.677, 11.602, 14.426], [6.53, 12.777, 10.693], [11.682, 3.356, 10.458], [0.542, 11.371, 14.429], [2.331, 11.307, 4.787], [2.983, 14.817, 3.633], [9.648, 1.33, 7.277], [0.738, 5.989, 0.671], [6.842, 4.928, 13.192], [0.87, 9.925, 2.865], [8.607, 13.977, 2.999], [9.604, 8.039, 13.109], [11.144, 0.101, 3.207], [7.581, 6.582, 9.857], [4.079, 12.892, 7.291], [6.445, 13.479, 5.925], [1.768, 9.306, 12.675], [11.264, 1.081, 0.683], [1.207, 10.209, 7.069], [14.433, 13.496, 1.324], [6.701, 8.118, 0.883], [8.671, 1.409, 11.638], [5.357, 1.262, 3.5], [8.454, 4.501, 8.216], [5.715, 8.944, 11.844], [10.332, 10.13, 11.486]]}}, "structure_relaxed_by_dft": {"cubic_cell_side_angstrom": 14.988, "positions_angstrom": {"Se": [[7.575, 2.342, 0.858], [9.966, 11.969, 5.791], [9.004, 7.776, 4.185], [10.595, 10.621, 2.224], [13.796, 0.91, 12.923], [2.045, 14.895, 14.053], [7.893, 4.205, 4.388], [4.614, 8.73, 8.475], [9.342, 5.328, 1.378], [9.502, 8.649, 7.694], [11.45, 4.869, 4.614], [12.425, 9.115, 5.207], [3.96, 12.413, 12.493], [4.277, 11.378, 1.189], [1.699, 6.319, 7.679], [2.839, 4.17, 4.482], [7.01, 10.966, 3.589], [5.722, 14.475, 0.005], [3.517, 7.801, 5.061], [12.212, 1.743, 6.976], [3.773, 2.716, 0.033], [12.083, 6.975, 9.628], [0.52, 14.591, 6.509], [12.149, 12.851, 13.057], [6.399, 1.061, 8.626], [3.814, 5.748, 10.556], [14.861, 5.441, 11.616], [5.2, 5.087, 7.12], [4.554, 1.131, 11.687], [8.829, 13.098, 9.464], [12.204, 14.39, 9.686], [12.765, 4.205, 14.495], [14.759, 3.471, 6.569], [12.155, 7.59, 1.939], [14.805, 6.279, 4.365], [5.426, 5.167, 2.107], [12.219, 10.727, 8.446], [3.487, 6.248, 14.0], [13.063, 7.905, 13.313], [3.198, 1.797, 7.239]], "Si": [[7.484, 4.228, 2.136], [9.54, 5.611, 3.641], [0.943, 1.674, 7.393], [5.199, 6.544, 8.907], [10.971, 8.75, 3.492], [7.857, 14.427, 7.915], [0.562, 4.109, 4.487], [12.982, 14.425, 14.549], [4.147, 14.542, 13.313], [13.736, 7.403, 11.187], [14.113, 5.917, 13.724], [13.424, 14.068, 11.618], [9.405, 2.662, 9.65], [13.886, 4.518, 1.473], [6.441, 10.642, 1.359], [4.916, 4.708, 14.896], [10.952, 10.079, 6.656], [12.921, 5.803, 3.148], [11.022, 8.988, 9.386], [1.708, 12.901, 12.904], [12.817, 1.538, 9.221], [7.484, 9.112, 13.745], [3.255, 5.78, 6.083], [2.769, 8.309, 7.165], [5.438, 1.511, 1.054], [6.481, 0.332, 10.808], [9.192, 11.707, 3.632], [2.792, 14.779, 6.181], [5.05, 6.474, 12.332]], "Te": [[0.132, 9.27, 10.295], [3.168, 9.084, 1.614], [0.239, 2.037, 9.763], [14.815, 2.496, 2.67], [0.587, 13.141, 10.661], [7.787, 11.55, 14.399], [6.576, 12.77, 10.682], [11.663, 3.346, 10.51], [0.507, 11.206, 14.275], [2.371, 11.371, 4.899], [3.045, 14.708, 3.662], [9.612, 1.409, 7.305], [0.647, 6.162, 0.718], [6.813, 4.904, 13.235], [0.962, 10.103, 2.879], [8.724, 14.093, 3.058], [9.659, 7.966, 13.244], [11.207, 0.294, 3.145], [7.553, 6.645, 9.924], [4.091, 13.013, 7.446], [6.499, 13.304, 6.097], [1.844, 9.359, 12.426], [11.29, 1.05, 0.533], [1.219, 10.274, 7.168], [14.441, 13.399, 1.228], [6.605, 8.186, 0.909], [8.652, 1.349, 11.656], [5.402, 1.168, 3.531], [8.463, 4.561, 8.294], [5.778, 8.879, 11.858], [10.347, 10.041, 11.563]]}}, "run_times": ["melt and quench on a learned NEP in LAMMPS, and an anneal on PET-MAD-S 1.6, 6 runs (100 atoms): 883 to 1,021 s each on 4 vCPUs (AMD EPYC).", "r²SCAN+rVV10 relaxation in VASP, 6 runs (100 atoms): 470 to 5,149 s each on 16 vCPUs (AMD EPYC, Intel Xeon).", "r²SCAN response to a field in VASP, 4 runs (100 atoms): 2,317 to 3,866 s each on 16 vCPUs (AMD EPYC).", "r²SCAN+rVV10 force constants in VASP, 4 runs (100 atoms): 664 to 833 s each on 16 vCPUs (AMD EPYC, Intel Xeon).", "r²SCAN+rVV10 elastic constants in VASP, 6 runs (100 atoms): 1,077 to 2,257 s each on 16 vCPUs (AMD EPYC, Intel Xeon).", "HSE06 levels in VASP, 4 runs (100 atoms): 177 to 323 s each on 16 vCPUs (AMD EPYC).", "r²SCAN optical spectrum in VASP, 4 runs (100 atoms): 586 to 946 s each on 16 vCPUs (AMD EPYC)."]}